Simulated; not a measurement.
{"formula": "Fe2Ni6Ge", "space_group": "C2/m", "property": "magnetocrystalline anisotropy and orbital moments", "method": {"name": "r²SCAN with spin–orbit coupling, in the projected form, by second variation, summed by tetrahedra", "program": "dft", "known_error": "On 20 ferromagnetic metals in our tests, given their measured structures and orders, it had the measured easy direction for 16 and the anisotropy constant within a factor of two for 10, but another order can reverse its sign. r²SCAN has no unique form for spins that can tilt. On 60 random magnets with small cells, in the DFT code but with smearing, older PAW data and coarser k-meshes, the spin–orbit part in its multicollinear form, which we trust less, differed from the projected form's by a median of 21%, and had the other sign for 6. In the projected form, second variation came within 10% of self-consistent runs for 56 of the 58 of those that had both."}, "notes": ["The anisotropy field is 2K/M, the magnetic hardness is √(K/μ₀M²), and the bound on the energy product is for a coercivity as large as that field.", "The anisotropy is for 0 K, and includes the dipolar energy. We haven't tested the orbital moments against measurements.", "An element's sites are numbered as they come in the structure.", "The remaining notes are on the crystal's structure and ground state.", "r²SCAN puts the magnetic metals Cr, Fe and Co too low in energy beside many of their compounds, so one that has been made can seem unstable, most of all where that element is among its competing phases.", "r²SCAN can give a metal moments that are too large, or that the real one lacks, and can choose the wrong order."], "values": {"anisotropy_constant_MJ_per_m3": 0.26, "anisotropy_energy_meV_per_magnetic_atom": 0.02, "easy_axis": "b", "hard_axis": "[1 0 −0.95]", "direction_is_clear_of_the_k_point_error": true, "anisotropy_field_T": 0.58, "magnetic_hardness_parameter": 0.51, "bound_on_the_energy_product_kJ_per_m3": 248, "spin_magnetisation_T": 1.12, "orbital_moments_μB": {"spins along b": {"Fe": 0.054, "Ni1": 0.039, "Ni2": 0.048, "Ni3": 0.027}, "spins along [0.91 0 1]": {"Fe": 0.053, "Ni1": 0.04, "Ni2": 0.053, "Ni3": 0.026}}}, "structure": {"cell": {"a": 7.772, "b": 3.605, "c": 7.457, "beta": 106.12}, "sites": [["Fe", "4i", 0.3187, 0, 0.7611], ["Ni", "4i", 0.0041, 0, 0.3318], ["Ni", "4i", 0.336, 0, 0.4469], ["Ni", "4i", 0.3393, 0, 0.1085], ["Ge", "2a", 0, 0, 0]], "relaxed_in": "r²SCAN", "starting_structure": "a calculated one from the Alexandria database"}, "ground_state": {"method": "r²SCAN", "program": "dft", "energy_above_hull_meV_per_atom": 61, "magnetic_order": "ferromagnetic"}, "notes_on_the_results": {"notes": ["Spin–orbit coupling is added to the collinear state by second variation. In r²SCAN the spin moments within atomic spheres are Fe 3.04, Ni1 0.68, Ni2 0.79, Ni3 0.57 μB. The magnetic atoms are taken to be those of Fe, Ni1, Ni2 and Ni3.", "The easiest direction is b. Spins along [0.91 0 1] cost 0.0202 meV per magnetic atom more, and along [1 0 −0.95], the hardest, 0.0423. The barrier between the first two is K = 0.258 MJ/m³, to within about 0.022 from the k-points and how they are summed.", "In meV per magnetic atom, the energy along [0.91 0 1] less that along b is made of +0.0179 from spin–orbit coupling in second variation with smearing, +0.0011 from removing the smearing and +0.0012 from the dipolar fields between the atoms (without a sample's shape). Half the change in each element's spin–orbit energy is Fe +0.0098, Ni +0.0109, Ge −0.0018. That splits what two elements cause together equally between them, and would add up to the first part if second order were exact.", "Orbital moments are means over a site's atoms, projected on orthogonalised (Löwdin) atomic orbitals, in second variation, and positive where parallel to the atom's spin.", "The dipolar part is summed over the spin density of the run without spin–orbit coupling. It leaves out each atom's field on itself, taking an atom to be all the points that lie nearest to it.", "In its projected form, r²SCAN sees the spin density only along the direction that is being tested, so a tilt of the spins away from that direction has no exchange field.", "The finest k-mesh has 3,200 points. The directions' energies are summed on it by tetrahedra, which have no smearing but converge more slowly with the k-mesh. The density, the spin and orbital moments and the elements' shares have a Gaussian smearing of 0.1 eV. The PAW data and the cutoff, of 561 eV, are the defaults of the DFT code."]}, "run_times": {"this_property": ["r²SCAN single point (9 atoms, 400 k-points, spin-polarised): 18 s on 8 vCPUs (Intel Xeon).", "NumPy and SciPy, dipolar sum over the spin density: 3 s on 8 vCPUs (Intel Xeon).", "r²SCAN single point with force-theorem magnetic anisotropy, continued from the converged state (9 atoms, 400 k-points, 3,200-point k-mesh for the non-self-consistent bands, spin-polarised): 3.9 min on 8 vCPUs (Intel Xeon).", "Together these used 34 vCPU-minutes."]}}